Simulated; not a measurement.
{"material": "amorphous Si₆₀H₂₃B₁₇ at 2.152 g/cm³", "family": "covalent amorphous films", "design": {"base": "Si", "second": "B", "second_percent": 17, "third": "H", "third_percent": 23, "fourth": null, "fourth_percent": 0, "packing": 97}, "nominal_atomic_percent": {"B": 17.0, "H": 23.0, "Si": 60.0}, "method": "Learned potentials (NEPs) cooled 6 melts of about 120 atoms (starting temperature 2200 to 2600 K) at 4.8 to 91 K/ps, at the design's density. Of several coolings of each, the amorphous one of lowest energy was annealed by the learned potential PET-MAD. The amorphous ones were 6 from NEP89. r²SCAN+rVV10 then relaxed each glass's atoms at 0 K. Springs hindered gas molecules from forming while it was hot, and where there is Si they also hinder any O from bonding to C or H. The density is an input. So fast a quench leaves far more dangling bonds than a real film has, and the composition may really crystallise or unmix. VASP then calculated the cells in r²SCAN+rVV10 at one k-point, without spin. A cell counts as relaxed if no force is over 0.15 eV/Å. A learned potential proposes how the ions follow a strain or a field, and directions in which it slides are pinned. That can leave one cell's modulus a fifth too high. The moduli are Voigt's averages, an upper bound. Neighbours are counted within 0.4 Å of the sum of their covalent radii but not across four-membered rings, and their means are over the atoms other than hydrogen. The mean bond length averages each kind of bond's median, and leaves out bonds to hydrogen. The formation energy is from the elements' crystals and molecules, whose runs had their own cutoff and k-meshes, with no correction. The electrons' responses are plain r²SCAN's. The spectrum is of independent electrons on a finer mesh, with the empty bands raised by HSE06's shift. The index is at 633 nm, from ε∞ in a finite field, with that spectrum's dispersion. A defect's absorption can pull a cell's index below √ε∞.", "check_against_measurements": {"summary": "Against measurements on deposited films, at their measured densities, this method's mean error, and its root-mean-square error in a change, were: Young's modulus 15% high and 31% (9 cases, and 4 with no value); index 31% high and 76% (10 cases, and 7 with no value); dielectric constant κ 4% low and 23% (13 cases, and 1 with no value). Over amorphous materials of all sorts, they were 1% high and 2% for 50 bond lengths, and 1% high and 13% for 53 coordination numbers. The index did no better than predicting no change. No formation energy or thermal conductivity was compared.", "properties": {"Young's modulus": {"bar": "missed, with an error in a change of 31%, against a bar of 22% and 143% for predicting no change", "least_change_taken_as_resolved": "37%"}, "dielectric constant κ": {"bar": "missed, with an error in a change of 23%, against a bar of 15% and 40% for predicting no change", "least_change_taken_as_resolved": "27%"}, "mean bond length": {"bar": "missed, with an error in a change of 2.7% among films, against a bar of 2% and 22% for predicting no change", "least_change_taken_as_resolved": "4%"}, "mean coordination number": {"bar": "missed, with an error in a change of 13% (15% among films), against a bar of 10% and 69% for predicting no change", "least_change_taken_as_resolved": "17%"}}, "failed": {"refractive index": "an error in a change of 76%, against a bar of 3.5% and 18% for predicting no change"}}, "density_g_per_cm3": {"mean": 2.152, "standard_error": 0.0, "cells": 6}, "youngs_modulus_gpa": {"mean": 100.362, "standard_error": 1.495, "cells": 6}, "mean_coordination": {"mean": 4.294, "standard_error": 0.025, "cells": 6}, "mean_bond_length_angstrom": {"mean": 2.217, "standard_error": 0.007, "cells": 6}, "formation_energy_ev_per_atom": {"mean": 0.237, "standard_error": 0.007, "cells": 6}, "pressure_gpa": {"mean": 1.127, "standard_error": 0.257, "cells": 6}, "reuss_lower_bound_on_youngs_modulus_gpa": 97.35, "neighbours": {"B": {"B": {"number": 2.344, "median_distance_angstrom": 1.763}, "H": {"number": 0.902, "median_distance_angstrom": 1.204}, "Si": {"number": 1.762, "median_distance_angstrom": 2.039}}, "H": {"B": {"number": 0.663, "median_distance_angstrom": 1.204}, "Si": {"number": 0.44, "median_distance_angstrom": 1.497}}, "Si": {"B": {"number": 0.498, "median_distance_angstrom": 2.039}, "H": {"number": 0.169, "median_distance_angstrom": 1.497}, "Si": {"number": 3.426, "median_distance_angstrom": 2.357}}}, "notes_on_the_results": {"remarks": ["Cell 1 gave no response to a field. Its gap in r²SCAN is under 0.25 eV, which is too narrow for a finite field.", "Cell 2 gave no response to a field. Its gap in r²SCAN is under 0.25 eV, which is too narrow for a finite field.", "Cell 3 gave no response to a field. Its gap in r²SCAN is under 0.25 eV, which is too narrow for a finite field.", "HSE06's highest filled and lowest empty levels at Γ, which may be a defect's, lie 0.17, 0.17, 0.22, 1.09 eV apart in the cells. It puts the six levels on each side of the gap 0.34 eV further apart, on average, than r²SCAN does."]}, "run_times": ["melt and quenches on learned NEPs in LAMMPS, and an anneal on PET-MAD-S 1.6, 6 runs (120 atoms): 5,588 to 5,817 s each on 4 vCPUs (AMD EPYC).", "r²SCAN+rVV10 relaxation in VASP, 6 runs (120 atoms): 369 to 1,317 s each on 16 vCPUs (AMD EPYC).", "r²SCAN response to a field in VASP, with no result, 3 runs: 59 to 72 s each on 16 vCPUs (AMD EPYC).", "r²SCAN+rVV10 elastic constants in VASP, 6 runs (120 atoms): 654 to 1,282 s each on 16 vCPUs (AMD EPYC, Intel Xeon).", "HSE06 levels in VASP, 4 runs (120 atoms): 93 to 110 s each on 16 vCPUs (AMD EPYC).", "r²SCAN optical spectrum in VASP, 4 runs (120 atoms): 398 to 466 s each on 16 vCPUs (AMD EPYC).", "r²SCAN response to a field in VASP (120 atoms): 1,445 s on 16 vCPUs (AMD EPYC).", "r²SCAN+rVV10 force constants in VASP (120 atoms): 623 s on 16 vCPUs (AMD EPYC)."]}